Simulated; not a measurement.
{"formula": "La2TiCuAs2O2", "space_group": "P-4m2", "property": "relaxed structure and formation energy", "method": {"name": "r²SCAN", "program": "dft", "known_error": "On compounds other than oxides and halides in our tests, it missed measured formation enthalpies by 0.06 eV per atom and volumes by 1.6% on average. Its competing phases and elements may have used any of our builds. Put on one zero, their energies agreed within 0.13 meV per atom in nine of ten, but about one magnetic run in fifty ended in another state."}, "notes": ["A learned potential took the relaxation's first steps, and DFT finished it. No distortion of lower symmetry was looked for, except any that an order of spins or orbitals brings, so the crystal may be unstable against one.", "The hull is built from a list of measured and predicted phases of these elements, in the same method. Most of those were relaxed by a learned potential and then loosely by DFT, which in a few left the potential's cell as it was.", "In our tests the cohesive energies of 22 transition metals missed by 0.4 eV per atom on average, and a compound carries its elements' errors in proportion.", "The states at the Fermi level are averaged over about 0.1 eV.", "A label such as O1 counts that element's sites, in the structure's order.", "Our list of phases has no other structure of this formula, so none was compared."], "caution": "Some of these results are doubtful; see the notes after them.", "values": {"formation_energy_eV_per_atom": -2.184, "energy_above_hull_meV_per_atom": 21, "cohesive_energy_eV_per_atom": 5.67, "band_gap_eV": 0.0, "states_at_fermi_level_per_eV_per_atom": 0.22, "unenhanced_sommerfeld_coefficient_mJ_per_K2_per_mol_of_atoms": 0.53, "density_g_per_cm3": 6.26, "volume_Å3_per_atom": 18.95, "magnetic_order": "antiferromagnetic", "kind_of_order_is_decided_in_this_method": true, "net_moment_μB_per_formula_unit": 0.0, "dimensions_of_bonding": 3, "is_polar": false, "nearest_neighbours_Å": {"La–O": 2.38, "Cu–As": 2.51, "Ti–As": 2.51}, "neighbours": {"La": "4 O at 2.38 Å and 4 As at 3.44 Å [LaO₄As₄ square antiprism]", "Ti": "4 As at 2.51 Å and 4 Cu at 2.89 Å [TiAs₄ tetrahedron]", "Cu": "4 As at 2.51 Å and 4 Ti at 2.89 Å [CuAs₄ tetrahedron]", "As": "2 Ti at 2.51 Å, 2 Cu at 2.51 Å and 4 La at 3.44 Å", "O1": "4 La at 2.38 Å", "O2": "4 La at 2.38 Å"}, "shortest_distances_of_other_pairs_Å": {"La–La": 3.77, "La–Ti": 3.91, "La–Cu": 3.91}, "lowest_mixture_of_other_formulas": [{"formula": "LaTiAsO2", "space_group": "Cmcm", "share_of_atoms": 0.625, "formation_energy_eV_per_atom": -2.794, "structure_is_by_analogy": true}, {"formula": "LaAs", "space_group": "Fm-3m", "share_of_atoms": 0.25, "formation_energy_eV_per_atom": -1.838, "structure_is_from": "the Materials Project"}, {"formula": "Cu", "share_of_atoms": 0.125}], "energy_above_that_mixture_meV_per_atom": 21}, "structure": {"cell": {"a": 4.083, "c": 9.092}, "sites": [["La", "2g", 0, 0.5, 0.3664], ["Ti", "1a", 0, 0, 0], ["Cu", "1b", 0.5, 0.5, 0], ["As", "2g", 0, 0.5, 0.8398], ["O", "1c", 0.5, 0.5, 0.5], ["O", "1d", 0, 0, 0.5]], "relaxed_in": "r²SCAN", "before_relaxation": {"source": "a calculated one from the Open Quantum Materials Database", "space_group": "P-4m2", "cell": {"a": 4.082, "c": 8.993}, "sites": [["La", "2g", 0, 0.5, 0.3658], ["Ti", "1a", 0, 0, 0], ["Cu", "1b", 0.5, 0.5, 0], ["As", "2g", 0, 0.5, 0.8374], ["O", "1c", 0.5, 0.5, 0.5], ["O", "1d", 0, 0, 0.5]]}}, "notes_on_the_results": {"notes": ["Through its 4 As and 4 O, La shares faces with 4 La, edges with 4 La, 2 Ti and 2 Cu, and corners with 4 La, 4 Ti and 4 Cu. Through its 4 As, Ti shares edges with 4 La and 4 Cu, and corners with 8 La and 4 Ti (Ti–As–Ti 109°). Through its 4 As, Cu shares edges with 4 La and 4 Ti, and corners with 8 La and 4 Cu (Cu–As–Cu 109°).", "The formation energy is relative to double hcp La, ω-Ti (lower in r²SCAN than its usual form), fcc Cu, black As (not its usual form) and O₂ molecules.", "DFT often gives a metal weak moments that the real one lacks, so this one's may not be real.", "Its electrons could fill whole bands, but these overlap the next by at least 0.83 eV."]}, "run_times": {"relaxation_and_ground_state": ["The learned potential PET-MAD, first guess at the structure, which DFT may not use (8 atoms): 11 s on 4 vCPUs (Intel Xeon).", "r²SCAN single point, 11 runs: from 10 s (8 atoms, 216 k-points, light settings) to 73 s (16 atoms, 100 k-points, spin-polarised, light settings) on 4 vCPUs (AMD EPYC), summing to 5.3 min.", "r²SCAN single point, 7 runs (spin-polarised): from 17 s (16 atoms, 108 k-points, light settings) to 1.9 min (32 atoms, 128 k-points, light settings) on 16 vCPUs (AMD EPYC), summing to 6.1 min.", "r²SCAN relaxation, 3 runs (spin-polarised): from 18 s (8 atoms, 256 k-points, 6 steps) to 1.9 min (32 atoms, 60 k-points, 5 steps) on 16 vCPUs (AMD EPYC), summing to 3.0 min.", "r²SCAN relaxation (8 atoms, 256 k-points, 5 steps): 24 s on 4 vCPUs (AMD EPYC).", "r²SCAN single point with band energies (16 atoms, 288 k-points, bands at 154 k-points, spin-polarised): 88 s on 16 vCPUs (AMD EPYC).", "Together these used 3.2 vCPU-hours."]}}